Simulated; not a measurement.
{"formula": "Mn2Co3Ge", "space_group": "Cmmm", "property": "magnetic ground state among collinear orders", "method": {"name": "r²SCAN", "program": "dft", "known_error": "On metals of V to Ni other than oxides and halides in our tests, it told rightly whether a magnet has a net moment or is an antiferromagnet in 82 of 96, made strong magnets' net moments 14% too large on average, and gave moments to 13 of 22 that have no magnetic order. Its competing phases and elements may have used one too. Put on one zero, their energies agreed within 0.13 meV per atom in nine of ten, but about one magnetic run in fifty ended in another state."}, "notes": ["The moments are spins alone, and a site's is that within a sphere whose radius is about 0.4 of its atom's shortest bond.", "A label such as Mn1 counts that element's sites, in the structure's order.", "The polarisation is averaged over about 0.1 eV.", "Moments that are too large can reverse the polarisation's sign, as they do in iron.", "r²SCAN puts the magnetic metals Cr, Fe and Co too low in energy beside many of their compounds, so one that has been made can seem unstable, most of all where that element is among its competing phases.", "In our tests r²SCAN made most magnetic metals' net moments too large, a few by over half. A weak moment can be several times too large, and even a large one may not be real.", "r²SCAN's large moments on Mn made several metals' volumes over 5% too large in our tests."], "caution": "Some of these results are doubtful; see the notes after them.", "values": {"magnetic_order": "ferromagnetic", "kind_of_order_is_decided_in_this_method": true, "net_moment_μB_per_formula_unit": 9.38, "magnetisation_T": 1.57, "site_moments_μB": {"Mn1": 3.3, "Mn2": 3.14, "Mn3": 3.21, "Co1": 1.15, "Co2": 1.1, "Ge": -0.06}, "spin_polarisation_at_fermi_level_percent": 34, "list_of_orders": [{"order": "parallel spins", "energy_meV_per_magnetic_atom": 0}, {"order": "spins opposed in none of the Co1–Mn1 pairs at 2.46 Å, none of the Co1–Mn3 pairs at 2.47 Å, none of the Co1–Mn2 pairs at 2.47 Å and 1/3 of the Co2–Mn3 pairs at 2.48 Å", "energy_meV_per_magnetic_atom": 40}, {"order": "spins opposed in none of the Co1–Mn1 pairs at 2.46 Å, none of the Co1–Mn3 pairs at 2.47 Å, all of the Co1–Mn2 pairs at 2.47 Å and none of the Co2–Mn3 pairs at 2.48 Å", "energy_meV_per_magnetic_atom": 89}, {"order": "spins opposed in all of the Co1–Mn1 pairs at 2.46 Å, none of the Co1–Mn3 pairs at 2.47 Å, none of the Co1–Mn2 pairs at 2.47 Å and none of the Co2–Mn3 pairs at 2.48 Å", "energy_meV_per_magnetic_atom": 89}]}, "structure": {"cell": {"a": 4.029, "b": 12.189, "c": 5.682}, "sites": [["Mn", "2a", 0, 0, 0], ["Mn", "2d", 0, 0, 0.5], ["Mn", "4i", 0, 0.3332, 0], ["Co", "4l", 0, 0.5, 0.2471], ["Co", "8n", 0, 0.1688, 0.2559], ["Ge", "4j", 0, 0.3414, 0.5]], "relaxed_in": "r²SCAN", "starting_structure": "a calculated one from the Alexandria database"}, "ground_state": {"method": "r²SCAN", "program": "dft", "energy_above_hull_meV_per_atom": 59}, "notes_on_the_results": {"notes": ["By their coarse meshes of k-points, the list's energies can be several meV off.", "Another structure of this formula, one built by analogy with a form of Fe₂Co₃Ge, in space group P-3m1, lies 40 meV per atom below the crystal.", "This is the lowest state found from 33 collinear starts. The list's distances and energies, per Mn or Co atom, are from rougher runs with fewer k-points, on the structure relaxed from parallel spins. With the two compared states relaxed and with the full k-points, the best other state lies 30 meV per Mn or Co atom higher. The list leaves out further states, from +105 up."]}}